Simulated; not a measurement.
{"formula": "GdLuCu2O2S2", "space_group": "P4mm", "property": "Bader charges", "method": {"name": "r²SCAN, with Bader's analysis of the density", "program": "our DFT code", "known_error": "In our tests on over 100 crystals, our DFT code's and VASP's mean charges of an element differed by 0.01 e in the median, and by about 0.3 e at most, in perchlorates, where our DFT code's match a calculation with all the electrons."}, "notes": ["A Bader charge is not an oxidation state: in a salt it's usually smaller, and in an alloy it also counts how the atoms share the space.", "Our own script averages the atoms' charges, and gives any maximum of the density on a bond between two like atoms of a non-metal or metalloid to those atoms.", "The remaining notes are on the crystal's structure and ground state.", "The gap in r²SCAN is typically 20 to 30% too narrow, by our tests.", "r²SCAN can choose the wrong magnetic order, or give one to a crystal that really has none."], "values": {"mean_charges_e": {"Gd": 2.06, "Lu": 2.15, "Cu": 0.42, "O": -1.37, "S": -1.16}, "mean_basin_volumes_Å3": {"Gd": 14.9, "Lu": 12.8, "Cu": 12.2, "O": 11.8, "S": 22.1}}, "structure": {"cell": {"a": 3.794, "c": 8.34}, "sites": [["Gd", "1a", 0, 0, 0], ["Lu", "1b", 0.5, 0.5, 0.2748], ["Cu", "2c", 0.5, 0, 0.6366], ["O", "2c", 0.5, 0, 0.1464], ["S", "1a", 0, 0, 0.465], ["S", "1b", 0.5, 0.5, 0.8146]], "relaxed_in": "r²SCAN", "starting_structure": "a calculated one from the Open Quantum Materials Database"}, "ground_state": {"method": "r²SCAN", "program": "our DFT code", "energy_above_hull_meV_per_atom": 42, "magnetic_order": "antiferromagnetic"}, "run_times": {"this_property": ["Our DFT code, r²SCAN single point with Bader charges (16 atoms, 150 k-points, spin-polarised): 94 s on 4 vCPUs (Intel Xeon)."]}}